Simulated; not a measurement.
{"material": "amorphous Dy₂Hf₂O₇ on GaN", "family": "amorphous insulators on GaN and silicon carbide", "design": {"channel": "GaN", "host": "Hf", "guest": "Dy", "share": 0.5, "nitrogen": 0}, "what": "one cell of amorphous Dy₂Hf₂O₇", "formula": "Dy18Hf18O63", "method": "Quenched from the melt with the learned potential PET-MAD, which also gave the vibrations, and relaxed with its cell in r²SCAN (our DFT code). The gap with vibrations is from one snapshot, so its difference from the gap at rest is noisy. A gap is at Γ. It passes over one filled level for every 20 anions, and up to as many empty ones that are spread over fewer than ten atoms. The optical permittivity is from r²SCAN in VASP.", "check_against_measurements": {"summary": "Barriers for holes were compared with 18 photoemission values from three groups, mostly of simple oxides on GaN. A change of insulator within one group's values was 0.63 eV off, against 1.03 eV for predicting no change, but among the metal oxides alone it was hardly better than predicting no change. Barriers for electrons failed the same check (1.6 eV off, no better than no change), and oxynitrides, the interface's own dipole and the other properties are unchecked.", "properties": {"barrier for holes": {"bar": "missed, with an error in a change of 0.63 eV, where 0.5 was allowed and predicting no change gives 1.03", "least_change_taken_as_resolved": "0.65 eV"}}, "failed": {"barrier for electrons": "an error in a change of 1.63 eV, against a bar of 0.50 and 1.60 for predicting no change"}}, "known_limit": "Against 12 measured cases on GaN and SiC, ten of this method's conduction edges were within about 0.8 eV, as often high as low. MgO's was about 3 eV too low, and that of an oxide of Al and Ti 1.5 eV too high. So a change in the barrier for electrons between insulators was no better than predicting none. Where our DFT code holds a lanthanide's 4f shell in the core, it uses pslibrary's PAW files with an added f projector. That projector was set by agreement with VASP, so a repeat in VASP isn't wholly independent.", "caveats": ["The learned potential treated Dy as Y. DFT has Dy with its 4f shell in the core, so the edges leave out any 4f levels.", "By our own rule, a cell is partly crystallised if its cations' strongest Bragg peak is over half a perfect crystal's. Glassy ones have 0.15 to 0.4 of it, and some lie between.", "The hybrid's gaps of these glasses can miss those of real films by about 2 eV either way. Silica's is 9.9 eV against a measured 8.9 (Afanas'ev and Stesmans, 2000), and MgO's barriers on GaN are 2.3 eV for holes and 0.1 for electrons, against a measured 1.2 and 2.8 (Supardan and colleagues, 2019)."], "quench_ps": 14.4, "partly_crystallised": false, "density_g_cm3": 8.957, "optical_permittivity_zz": 4.084, "gap_ev": {"r2scan": 4.226, "hse06": 5.29, "dielectric_dependent_pbe0": 5.991, "dielectric_dependent_pbe0_with_vibrations": 5.769}, "cations": {"Dy": {"anions_around": 7.056, "median_bond_angstrom": 2.324}, "Hf": {"anions_around": 6.167, "median_bond_angstrom": 2.105}}, "largest_force_left_ev_angstrom": 0.064, "structure_from_learned_potential": {"lattice_angstrom": [[11.006, 0.0, 0.0], [0.0, 11.006, 0.0], [0.0, 0.0, 11.006]], "sites_fractional": [["O", 0.3852, 0.2907, 0.9679], ["Hf", 0.9882, 0.3926, 0.0199], ["O", 0.8554, 0.5155, 0.017], ["O", 0.9993, 0.299, 0.649], ["Hf", 0.5824, 0.7777, 0.1984], ["Hf", 0.1054, 0.685, 0.9204], ["O", 0.6468, 0.427, 0.3472], ["Hf", 0.8143, 0.3343, 0.6938], ["O", 0.7022, 0.9114, 0.1354], ["O", 0.7078, 0.6781, 0.0892], ["Dy", 0.7726, 0.5423, 0.4399], ["O", 0.1943, 0.2141, 0.5151], ["O", 0.3437, 0.2269, 0.2198], ["O", 0.083, 0.3245, 0.1702], ["O", 0.1695, 0.8277, 0.0546], ["Dy", 0.1225, 0.9181, 0.2694], ["Dy", 0.6892, 0.2412, 0.4177], ["Dy", 0.8328, 0.922, 0.3235], ["O", 0.9173, 0.7676, 0.9803], ["Dy", 0.2209, 0.2158, 0.0613], ["O", 0.9581, 0.9926, 0.1617], ["O", 0.3229, 0.1436, 0.7476], ["Hf", 0.4697, 0.4862, 0.3242], ["Dy", 0.7992, 0.1828, 0.9566], ["O", 0.0407, 0.5722, 0.7921], ["O", 0.5751, 0.1583, 0.2721], ["O", 0.153, 0.358, 0.9337], ["O", 0.0685, 0.4351, 0.4433], ["O", 0.2049, 0.0547, 0.9432], ["Hf", 0.3462, 0.2616, 0.5935], ["Hf", 0.8946, 0.6457, 0.1439], ["O", 0.808, 0.1768, 0.5764], ["Dy", 0.5673, 0.5101, 0.6762], ["O", 0.2812, 0.6317, 0.9412], ["O", 0.85, 0.142, 0.3394], ["O", 0.4723, 0.6398, 0.2229], ["O", 0.0111, 0.1615, 0.0044], ["O", 0.2236, 0.7519, 0.335], ["O", 0.4654, 0.0795, 0.0048], ["Hf", 0.075, 0.4719, 0.6235], ["Hf", 0.3327, 0.7087, 0.5492], ["Dy", 0.7416, 0.0179, 0.6871], ["Dy", 0.0031, 0.1445, 0.5038], ["O", 0.9093, 0.3175, 0.8629], ["O", 0.4193, 0.0979, 0.5282], ["O", 0.4664, 0.3376, 0.7313], ["Hf", 0.3767, 0.9776, 0.6762], ["O", 0.478, 0.6229, 0.4649], ["Dy", 0.0692, 0.6323, 0.3887], ["Hf", 0.3356, 0.9468, 0.0129], ["O", 0.5207, 0.4185, 0.1514], ["O", 0.6794, 0.3817, 0.5699], ["O", 0.2227, 0.3753, 0.6971], ["O", 0.9017, 0.5474, 0.2924], ["O", 0.0019, 0.9441, 0.4532], ["O", 0.985, 0.7005, 0.5568], ["O", 0.4719, 0.8415, 0.5932], ["Hf", 0.036, 0.8695, 0.6305], ["Dy", 0.2854, 0.6631, 0.1598], ["O", 0.3989, 0.3607, 0.4492], ["O", 0.2013, 0.5933, 0.5533], ["O", 0.8156, 0.9928, 0.902], ["Dy", 0.4193, 0.0549, 0.3339], ["O", 0.4507, 0.7966, 0.0509], ["O", 0.7105, 0.7346, 0.3372], ["O", 0.0881, 0.827, 0.8094], ["O", 0.6979, 0.203, 0.7832], ["Dy", 0.6605, 0.4796, 0.9998], ["Hf", 0.6093, 0.7953, 0.4856], ["O", 0.3625, 0.8764, 0.8361], ["O", 0.9693, 0.7756, 0.2596], ["O", 0.2853, 0.4989, 0.2696], ["O", 0.5063, 0.5427, 0.8939], ["O", 0.2999, 0.9825, 0.1909], ["Hf", 0.5109, 0.1905, 0.8433], ["O", 0.033, 0.051, 0.6889], ["Dy", 0.1125, 0.211, 0.786], ["O", 0.8486, 0.295, 0.1154], ["Hf", 0.7481, 0.8396, 0.9746], ["O", 0.6911, 0.6613, 0.588], ["O", 0.2357, 0.868, 0.5965], ["O", 0.7262, 0.4859, 0.7927], ["O", 0.7119, 0.9416, 0.4961], ["O", 0.6218, 0.2718, 0.9841], ["Hf", 0.502, 0.2446, 0.1244], ["Dy", 0.2026, 0.3298, 0.3418], ["Hf", 0.9636, 0.1734, 0.1988], ["Dy", 0.8485, 0.6545, 0.7209], ["O", 0.6333, 0.7694, 0.8538], ["Dy", 0.3238, 0.4449, 0.8585], ["O", 0.1061, 0.1328, 0.3078], ["O", 0.3973, 0.6378, 0.7093], ["O", 0.5423, 0.0339, 0.7477], ["O", 0.8624, 0.8549, 0.698], ["O", 0.8858, 0.4917, 0.6075], ["Dy", 0.0262, 0.9591, 0.9594], ["O", 0.5138, 0.8772, 0.3368], ["Hf", 0.4552, 0.7191, 0.8713], ["O", 0.0667, 0.5841, 0.0799]]}, "structure_after_r2scan": {"lattice_angstrom": [[10.996, 0.017, -0.056], [0.017, 11.083, -0.019], [-0.056, -0.019, 10.872]], "sites_fractional": [["O", 0.3835, 0.2882, 0.9674], ["Hf", 0.9892, 0.3937, 0.0205], ["O", 0.8583, 0.5176, 0.0154], ["O", 0.9993, 0.2994, 0.6512], ["Hf", 0.5828, 0.7747, 0.1951], ["Hf", 0.1057, 0.6853, 0.9228], ["O", 0.6469, 0.4265, 0.3436], ["Hf", 0.8136, 0.3359, 0.6939], ["O", 0.7047, 0.908, 0.135], ["O", 0.708, 0.6766, 0.0857], ["Dy", 0.7713, 0.5422, 0.44], ["O", 0.1919, 0.215, 0.5205], ["O", 0.3446, 0.2267, 0.222], ["O", 0.0851, 0.3223, 0.1713], ["O", 0.17, 0.828, 0.0564], ["Dy", 0.123, 0.9189, 0.2747], ["Dy", 0.69, 0.2429, 0.416], ["Dy", 0.833, 0.9213, 0.3223], ["O", 0.9176, 0.7673, 0.9778], ["Dy", 0.2211, 0.2119, 0.0621], ["O", 0.9609, 0.992, 0.1629], ["O", 0.3246, 0.143, 0.7477], ["Hf", 0.4687, 0.486, 0.3241], ["Dy", 0.7994, 0.1837, 0.9565], ["O", 0.0415, 0.5698, 0.7952], ["O", 0.5772, 0.1584, 0.2712], ["O", 0.1531, 0.3556, 0.9346], ["O", 0.0689, 0.4356, 0.4438], ["O", 0.2033, 0.0531, 0.9396], ["Hf", 0.3479, 0.2608, 0.5938], ["Hf", 0.8949, 0.6475, 0.1434], ["O", 0.8078, 0.1783, 0.5761], ["Dy", 0.564, 0.5127, 0.6751], ["O", 0.2818, 0.6306, 0.9431], ["O", 0.8508, 0.1427, 0.3388], ["O", 0.473, 0.6381, 0.2215], ["O", 0.0108, 0.1597, 0.0035], ["O", 0.2297, 0.7512, 0.3472], ["O", 0.4626, 0.0794, 0.0062], ["Hf", 0.0771, 0.4709, 0.6263], ["Hf", 0.3274, 0.7132, 0.5369], ["Dy", 0.7433, 0.0194, 0.6871], ["Dy", 0.0013, 0.1441, 0.5042], ["O", 0.9061, 0.3188, 0.8652], ["O", 0.4197, 0.0992, 0.5265], ["O", 0.4678, 0.3375, 0.7318], ["Hf", 0.3769, 0.9764, 0.6743], ["O", 0.4782, 0.621, 0.4645], ["Dy", 0.068, 0.631, 0.3898], ["Hf", 0.3341, 0.9464, 0.0129], ["O", 0.5167, 0.419, 0.1483], ["O", 0.6791, 0.3845, 0.5681], ["O", 0.2254, 0.3757, 0.6983], ["O", 0.9012, 0.5483, 0.2918], ["O", 0.0, 0.9455, 0.4532], ["O", 0.9822, 0.7014, 0.5567], ["O", 0.4671, 0.8435, 0.5839], ["Hf", 0.0334, 0.8697, 0.6318], ["Dy", 0.2855, 0.6641, 0.1613], ["O", 0.3979, 0.3609, 0.4498], ["O", 0.1998, 0.5956, 0.5569], ["O", 0.8149, 0.9936, 0.9018], ["Dy", 0.4239, 0.0538, 0.3318], ["O", 0.4475, 0.7968, 0.0524], ["O", 0.7112, 0.7323, 0.3375], ["O", 0.0891, 0.8245, 0.8091], ["O", 0.6974, 0.2041, 0.7819], ["Dy", 0.6625, 0.4787, 0.9989], ["Hf", 0.6106, 0.7943, 0.4856], ["O", 0.3634, 0.8777, 0.8347], ["O", 0.9714, 0.7759, 0.2615], ["O", 0.284, 0.4998, 0.2704], ["O", 0.5071, 0.5432, 0.892], ["O", 0.2965, 0.9848, 0.1922], ["Hf", 0.5108, 0.1892, 0.8424], ["O", 0.0279, 0.0498, 0.692], ["Dy", 0.1179, 0.2081, 0.784], ["O", 0.8509, 0.297, 0.1162], ["Hf", 0.7488, 0.8398, 0.9705], ["O", 0.691, 0.661, 0.5898], ["O", 0.2322, 0.8713, 0.5949], ["O", 0.7255, 0.4867, 0.7934], ["O", 0.7128, 0.9396, 0.4966], ["O", 0.6215, 0.2715, 0.9847], ["Hf", 0.5009, 0.2461, 0.1243], ["Dy", 0.2033, 0.3292, 0.3438], ["Hf", 0.9656, 0.1724, 0.1983], ["Dy", 0.849, 0.6532, 0.7229], ["O", 0.6304, 0.7708, 0.8517], ["Dy", 0.3242, 0.4443, 0.862], ["O", 0.107, 0.1324, 0.3104], ["O", 0.3984, 0.6435, 0.7051], ["O", 0.5441, 0.033, 0.7464], ["O", 0.8613, 0.8533, 0.7018], ["O", 0.8866, 0.4918, 0.6079], ["Dy", 0.0251, 0.9585, 0.9577], ["O", 0.5154, 0.8757, 0.3329], ["Hf", 0.4528, 0.7178, 0.8689], ["O", 0.0694, 0.5877, 0.0849]]}, "run_times": ["r²SCAN and HSE06 on the channel's crystal in our DFT code (4 atoms): 11 s on 16 vCPUs (Intel Xeon).", "melt, quench and vibrations of the glass with PET-MAD, 6 runs (99 atoms): 1,688 to 2,262 s each on 4 vCPUs (AMD EPYC).", "r²SCAN relaxation of the glass in our DFT code, 6 runs (99 atoms): 169 to 679 s each on 16 vCPUs (Intel Xeon).", "levels of the glass in our DFT code, once with HSE06 and twice with dielectric-dependent PBE0, 6 runs (99 atoms): 521 to 1,152 s each on 16 vCPUs (Intel Xeon).", "melt and quench of the insulator on the channel with PET-MAD, 10 runs (276 atoms): 483 to 1,301 s each on 16 vCPUs (AMD EPYC, Intel Xeon).", "r²SCAN relaxation of the stack in our DFT code, 10 runs (366 atoms): 375 to 997 s each on 16 vCPUs (Intel Xeon)."]}